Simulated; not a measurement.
{"formula": "C8H10K2O10", "space_group": "P2_1/c", "property": "band gap under pressure", "method": {"name": "r²SCAN+rVV10, from cells of slightly less and more volume with the shape and atoms relaxed, at 0 K", "program": "dft", "known_error": "In our tests of r²SCAN on nine mostly stiff crystals without moments, the gap's dE/d ln V was on average 1.0 eV from the measured one and its dE/dP 7 meV per GPa, though a soft crystal's error per GPa can be many times that."}, "notes": ["The remaining notes are on the crystal's structure and ground state.", "The gap in r²SCAN+rVV10 is typically 20 to 30% too narrow, by our tests."], "caution": "Some of these results are doubtful; see the notes after them.", "structure": {"cell": {"a": 6.106, "b": 15.3, "c": 7.574, "beta": 125.58}, "sites": [["K", "4e", 0.0025, 0.2078, 0.456], ["H", "4e", 0.1336, 0.0669, 0.2616], ["H", "4e", 0.3096, 0.0575, 0.0555], ["H", "4e", 0.3517, 0.0209, 0.6324], ["H", "4e", 0.4865, 0.1616, 0.384], ["H", "4e", 0.4748, 0.2609, 0.4214], ["C", "4e", 0.084, 0.0049, 0.176], ["C", "4e", 0.1524, 0.5727, 0.8235], ["C", "4e", 0.2008, 0.5023, 0.5381], ["C", "4e", 0.3788, 0.5802, 0.5881], ["O", "4e", 0.079, 0.6462, 0.7396], ["O", "4e", 0.291, 0.5612, 0.0296], ["O", "4e", 0.3161, 0.6405, 0.4604], ["O", "4e", 0.3631, 0.2107, 0.3375], ["O", "4e", 0.3894, 0.0799, 0.7199]], "relaxed_in": "r²SCAN+rVV10", "starting_structure": "a measured one from the Crystallography Open Database"}, "values": {"gap_slope_with_pressure_meV_per_GPa": 0.4, "gap_slope_with_log_volume_eV": -0.01, "least_direct_gap_slope_with_log_volume_eV": 0.03, "hydrostatic_bulk_modulus_GPa": 24.8}, "ground_state": {"method": "r²SCAN+rVV10", "program": "dft", "energy_above_hull_meV_per_atom": 117, "band_gap_eV": 4.89, "magnetic_order": "none"}, "notes_on_the_results": {"notes": ["With 2% less and more volume (steps of 0.02 in ln V), and the shape and atoms relaxed, the pressure changes by +0.53 and −0.47 GPa, which is a bulk modulus of 24.8 GPa. Each 1% of volume changes a by 0.74%, b by 0.11% and c by 0.39%, and the angles too.", "The r²SCAN+rVV10 gap changes by 0 meV when squeezed and by −1 meV when stretched, so dE/d ln V is −0.01 eV and dE/dP is 0.4 meV per GPa.", "The least direct gap changes by −1 meV when squeezed and by +1 meV when stretched, so its dE/d ln V is 0.03 eV and its dE/dP is −1.2 meV per GPa.", "A slope of under 1 eV in the volume is within the method's error, so even its sign is unsure."]}, "run_times": {"this_property": ["r²SCAN+rVV10 relaxation in a fixed cell, 9 runs (60 atoms, 72 k-points): from 40 s (5 steps) to 91 s (10 steps) on 16 vCPUs (AMD EPYC), summing to 9.3 min.", "r²SCAN+rVV10 single point with band energies, 3 runs (60 atoms, 18 k-points): from 14 s to 27 s (both of those: bands at 57 k-points) on 16 vCPUs (AMD EPYC), summing to 61 s.", "Together these used 2.8 vCPU-hours."]}}